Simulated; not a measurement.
{"formula": "Bi2WO6", "space_group": "Pca2_1", "property": "point defect", "of": {"defect": "N on O's site", "site": ["O", "4a", 0.2283, 0.2688, 0.8498]}, "method": {"name": "r²SCAN supercell at one k-point, searched from several starting structures in PBEsol, corrected for its size, and set against HSE06's band edges", "program": "VASP 6.6.1, with our DFT code for the band edges and the permittivity, and pydefect 0.10.1 for the correction", "known_error": "Twenty-four acceptors' levels were 0.26 eV from measured ones on average, and mostly too deep; formation energies were 0.5 eV off for Schottky and Frenkel pairs, nearly all in halides, and a like calculation of neutral oxygen vacancies was 0.8 eV off."}, "notes": ["Only the nearest neighbours are listed, so longer bonds may be left out. In such a compound of Bi and W, HSE06's gap may be too wide as well as too narrow, and the levels' depths err with it. The edges' error also passes into the formation energies of charged states, and of those with a shallow or localised carrier."], "caution": "Some of these results are doubtful; see the notes after them.", "values": {"host_band_gap_eV": 3.35, "stable_charges": [3, 2, -1], "further_charges_may_be_stable": true, "transition_levels": [{"charges": "+3/+2", "above_valence_band_eV": 0.57, "below_conduction_band_eV": 2.78}, {"charges": "+2/-1", "above_valence_band_eV": 1.35, "below_conduction_band_eV": 2.01}], "formation_energy_with_fermi_level_at_valence_band_top_eV": {"+3": -0.3, "+2": 0.27, "+1": 1.68, "0": 3.19, "-1": 4.31}, "formation_energy_with_fermi_level_in_mid_gap_eV": 2.64, "growth_for_these_energies": {"favours_the_defect": "most", "chemical_potentials_from_elements_at_0_K_eV": {"N": -1.03, "O": -2.43}, "in_equilibrium_with": ["elemental Bi", "N₂ gas at 1000 K and 1 bar", "solid Bi₂W₂O₉ from the Materials Project"]}, "unpaired_electrons": {"+3": 0, "+2": 1, "-1": 0}, "capture_of_a_carrier": {"charge_before": 0, "captures": "electron", "zero_phonon_line_eV": 2.23, "relaxation_energy_eV": 0.89, "mean_phonon_energy_meV": 66, "huang_rhys_factor": 13.6, "classical_barrier_to_nonradiative_capture_eV": 0.51, "emission_peak_if_radiative_eV": 1.34, "emission_width_at_300_K_eV": 0.62}}, "structure": {"cell": {"a": 5.48, "b": 16.569, "c": 5.5}, "sites": [["Bi", "4a", 0.0228, 0.0768, 0], ["Bi", "4a", 0.0242, 0.5768, 0.4917], ["W", "4a", -0.0042, 0.7503, 0.0297], ["O", "4a", 0.0701, 0.1422, 0.6092], ["O", "4a", 0.0755, 0.643, 0.0977], ["O", "4a", 0.2149, 0.7694, 0.7952], ["O", "4a", 0.2283, 0.2688, 0.8498], ["O", "4a", 0.2356, 1.0003, 0.2863], ["O", "4a", 0.2352, 0.5005, 0.7766]], "relaxed_in": "r²SCAN", "starting_structure": "a measured one from the Crystallography Open Database"}, "ground_state": {"method": "r²SCAN", "program": "our DFT code", "energy_above_hull_meV_per_atom": 0, "magnetic_order": "none"}, "notes_on_the_results": {"notes": ["Charges from +3 to −1 were calculated, in a supercell of 144 atoms whose images lie 11.0 Å apart. There, at one mean-value k-point, away from Γ, VASP relaxed 19 defect structures with PBEsol, and then, with r²SCAN, the best at each charge that the defect held. A relaxation stops, often at its first step in the second functional, once it is predicted to gain under 4 meV more in the first or 8 meV in the second, and that gain is counted. One that runs out of steps may have up to 50 meV left. The size correction (after Kumagai and Oba) uses a static permittivity of 34 to 49 by axis. Of three sites it is on the one that is lowest at a charge of −1, by 0.34 and 0.41 eV in PBEsol. Its other charges were started only there, and on another site its levels may differ. Of the six sites that O has, only three were calculated.", "Aligned by the mean electrostatic potential, HSE06's valence-band top lies 0.54 eV below r²SCAN's, and its conduction-band bottom 0.33 eV above r²SCAN's, whose gap is 2.48 eV with the supercell's settings. These values leave out spin–orbit coupling, which narrows the ground state's gap by 0.03 eV. Unless it is said below, a deep level stays put while those edges move, so its depth changes by that edge's shift.", "The level (+2/−1) takes more than one electron at once (negative U), and there the charge +1 lies 0.06 eV higher and 0 lies 0.22 eV higher.", "At a charge of −1, it has 2 W at 1.76 to 2.08 Å, where O had 2 W at 1.80 to 2.17 Å. At a charge of +2, with one unpaired electron and 76% of the atoms' spin on one N and one O, it has 1 O at 1.36 Å and 1 W at 2.12 Å, where O had 2 W at 1.80 to 2.17 Å (of which 1 W is now 2.12 Å away), and lies 0.5 Å off the site, and one O atom has moved 0.9 Å towards the defect's site. At a charge of +3, it has 1 O at 1.28 Å and 1 W at 2.15 Å, where O had 2 W at 1.80 to 2.17 Å (of which 1 W is now 2.23 Å away), and lies 0.5 Å off the site, and one O atom has moved 1.0 Å towards the defect's site.", "At a charge of 0 the defect can capture an electron from the conduction-band bottom, which frees 2.23 eV. The atoms then move, by 3.2 amu^½ Å in mass-weighted distance, and give 0.89 eV to phonons, so the emission peaks at 1.34 eV. Of that relaxation, 0.23 eV is the correction for the cell's size, mostly for the ions' polarisation beyond it. The motion and its forces are only those within the cell. By the forces that set off that motion, the phonons' mean energy is 66 meV, and so the Huang–Rhys factor is 14. That makes the band 0.57 eV wide at half its height in the cold, and 0.62 eV at 300 K. The two states' parabolas cross 0.51 eV up, which is the classical barrier to capture without light. Any error in HSE06's gap passes into these energies. This capture is at the level (0/−1), 1.12 eV above the valence-band top and 2.23 eV below the conduction-band bottom. That isn't among the levels above, since the state at a charge of 0 misses being stable by 0.22 eV where it comes nearest. In that state, with one unpaired electron and 47% of the atoms' spin on one N, it has 2 W at 1.84 to 2.12 Å, where O had 2 W at 1.80 to 2.17 Å. Stiff modes rule the phonons' mean energy, so the Huang–Rhys factor is a lower bound. In our tests in GaN, this method's emission peaks were 0.15 to 0.9 eV too low.", "N₂ and O₂ are taken as no richer than at 1000 K and 1 bar, and all else is at 0 K. With the Fermi level less than 0.10 eV above the valence-band top its energy is below zero, so it would form until it had pushed the Fermi level back.", "The remaining notes are on the crystal's structure and ground state.", "Without spin–orbit coupling, a wide gap in r²SCAN of an oxide of Bi is typically within about 10% of the measured edge of absorption."]}, "run_times": {"this_property": ["Our DFT code, r²SCAN single point (36 atoms, 18 k-points): 54 s on 4 vCPUs (Intel Xeon Platinum 8488C).", "Our DFT code, HSE06 single point with band energies (36 atoms, 18 k-points, bands at 1 k-point): 3.6 min on 16 vCPUs (AMD EPYC).", "Our DFT code, r²SCAN single point with band energies (36 atoms, 36 k-points, bands at 4 k-points): 41 s on 4 vCPUs (AMD EPYC).", "Our DFT code, r²SCAN DFPT Γ-point phonons, permittivity and Born charges with their ground state (36 atoms, 32 k-points, further k-points of its own for the field's response): 10 s on one H100 GPU.", "pydefect, finite-size charge corrections, 29 runs: 2 to 6 s each on 4 vCPUs, summing to 78 s.", "Its runs, timed or not, include those on the perfect crystal, and any on an element, but not those behind its hull of competing phases."]}}